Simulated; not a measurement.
{"formula": "Ba8In2Si", "space_group": "C2/m", "property": "magnetic moments under pressure", "method": {"name": "r²SCAN, from cells of slightly less and more volume with the shape and atoms relaxed, at 0 K", "program": "dft", "known_error": "In our tests of r²SCAN on three strongly magnetic metals, the net moment's fall with pressure was within 12% of the measured one in two of them, but three times too small in YFe₂, and in 29 crystals whose d ln m/d ln V was 1 or more, another meta-GGA found no magnetic order in half, and typically differed by a factor of two in the rest."}, "caution": "The crystal's structure or ground state is in some doubt; see the notes after the results.", "structure": {"cell": {"a": 21.23, "b": 5.98, "c": 8.246, "beta": 108.61}, "sites": [["Ba", "4i", 0.0963, 0, 0.4181], ["Ba", "4i", 0.1568, 0, 0.9484], ["Ba", "4i", 0.29, 0, 0.7036], ["Ba", "4i", 0.4757, 0, 0.2022], ["In", "4i", 0.319, 0, 0.3014], ["Si", "2a", 0, 0, 0]], "relaxed_in": "r²SCAN", "starting_structure": "a calculated one from the Alexandria database"}, "values": {"log_moment_slope_with_log_volume": 1.39, "hydrostatic_bulk_modulus_GPa": 15.0}, "ground_state": {"method": "r²SCAN", "program": "dft", "energy_above_hull_meV_per_atom": 30, "magnetic_order": "ferromagnetic", "kind_of_order_is_decided_in_this_method": false}, "notes_on_the_results": {"notes": ["With 2% less and more volume (steps of 0.02 in ln V), and the shape and atoms relaxed, in the same magnetic order, the pressure changes by +0.31 and −0.29 GPa, which is a bulk modulus of 15.0 GPa. Each 1% of volume changes a by 0.44%, b by 0.20% and c by 0.26%, and the angles too.", "The integral of the spin density's size, which is 0.26 μB per atom, changes by −2.61% when squeezed and by +2.96% when stretched, so d ln m/d ln V is 1.39. The net moment changes by −0.005 and +0.003 μB per formula unit.", "The remaining notes are on the crystal's structure and ground state.", "The magnetic order is undecided, since a rougher run with opposed spins, which are slight within the atomic spheres, ended near or below parallel spins and wasn't followed up. DFT often gives a metal weak moments that the real one lacks, so this one's may not be real."]}, "run_times": {"this_property": ["r²SCAN relaxation in a fixed cell, 7 runs (11 atoms, 200 k-points, spin-polarised): from 50 s (1 step) to 4.3 min (4 steps) on 16 vCPUs, summing to 13 min."]}}